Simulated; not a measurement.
{"formula": "BaPdP", "space_group": "P2_1/c", "property": "band gap", "method": {"name": "HSE06, without phonons or spin–orbit coupling, but for the values that name the coupling", "program": "dft", "known_error": "In our tests on nine compounds of Pd, Pt or Ir without moments, none an oxide, fluoride or chloride, HSE06 missed the measured gap by 0.3 eV on average, either way."}, "notes": ["HSE06's band edges were sought on its k-mesh, at points where the ground state's bands lie at or near their edges, and where its own levels pointed to a narrower gap. So a place that symmetry doesn't fix is usually taken from those bands, and is only rough.", "Coordinates of k are in the reciprocal axes of the conventional cell."], "structure": {"cell": {"a": 6.209, "b": 7.78, "c": 7.862, "beta": 128.26}, "sites": [["Ba", "4e", 0.1295, 0.0189, 0.3178], ["Pd", "4e", 0.5002, 0.623, 0.38], ["P", "4e", 0.4258, 0.6741, 0.6378]], "relaxed_in": "r²SCAN+rVV10", "starting_structure": "a calculated one from the Materials Project"}, "values": {"band_gap_eV": 0.5, "gap_type": "indirect", "valence_top_at": "near k = (0.42, 0.4, −0.02)", "conduction_bottom_at": "zone-boundary point k = (0.5, 0.5, −0.5)", "least_direct_gap_eV": 0.82, "least_direct_gap_at": "near k = (0.37, 0.42, −0.03)", "band_gap_with_spin_orbit_eV": 0.49}, "ground_state": {"method": "r²SCAN+rVV10", "program": "dft", "energy_above_hull_meV_per_atom": 9, "band_gap_eV": 0.2, "magnetic_order": "none"}, "notes_on_the_results": {"notes": ["The gap with spin–orbit coupling is HSE06's, less the 0.01 eV that the coupling takes from the gap in r²SCAN on this structure.", "The remaining notes are on the crystal's structure and ground state.", "The crystal lies 9 meV per atom above another structure of this formula, one built by analogy with a form of BaPtP, in space group P2_13."]}, "run_times": {"this_property": ["HSE06 single point with band energies, 4 runs (12 atoms, 60 k-points): from 24 s (bands at 17 k-points) to 72 s (bands at 16 k-points) on 16 vCPUs, summing to 2.9 min.", "r²SCAN single point, 2 runs (12 atoms): 12 s (36 k-points) and 27 s (126 k-points) on 4 vCPUs (Intel Xeon).", "r²SCAN single point with band energies, 2 runs (12 atoms, 72 k-points): 9 s (bands at 41 k-points) and 19 s (bands at 163 k-points) on 16 vCPUs (Intel Xeon).", "r²SCAN single point with band energies, 2 runs (12 atoms, 72 k-points): 25 s (bands at 15 k-points) and 27 s (bands at 25 k-points) on 4 vCPUs (Intel Xeon).", "r²SCAN+SOC single point with band energies (12 atoms, 60 k-points, with a search for the band edges over many further k-points): 27 s on 16 vCPUs (Intel Xeon).", "Together these used 67 vCPU-minutes.", "Of these, the runs added for a study of the band edges with spin–orbit coupling (methods run: r²SCAN, r²SCAN+SOC) used 21 vCPU-minutes.", "A calculation may also rest on runs that weren't added for it."]}}